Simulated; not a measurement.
{"formula": "LaBiCu2O2S2", "space_group": "P4mm", "property": "shifts of the vibrations at Γ with pressure", "method": {"name": "harmonic modes at Γ, from force constants by perturbation theory in r²SCAN, in cells with 2% less and more volume, with the shape and atoms relaxed", "program": "The DFT code, with our own scripts for the modes and their slopes", "known_error": "In our tests on 14 insulators without moments, half of 62 measured slopes, all under 10 cm⁻¹ per GPa, were met within 0.4, and nine in ten within 1.1."}, "notes": ["A Grüneisen parameter is −d ln ν/d ln V, and a slope is that times the frequency over the bulk modulus, both at zero pressure and 0 K.", "Under 50 cm⁻¹ neither a Grüneisen parameter nor a slope counts as a value, since a small error in the forces can change them much.", "In our tests, two codes' Grüneisen parameters differed by up to 0.15 for lines above 170 cm⁻¹, and mostly by up to 0.4 for those from 90 to 150, and none under 90 was compared. For a line near 90 cm⁻¹ that pressure softens fast, they were −5.9 and −4.4.", "Polar modes are taken at their transverse frequencies.", "The vibrations are calculated without spin–orbit coupling, which can shift them with such heavy atoms.", "The remaining notes are on the crystal's structure and ground state.", "r²SCAN binds monovalent Cu in oxides too weakly against divalent Cu and the metal, by about 0.1 eV for each Cu atom in our test against measurement. So it makes Cu₂O unstable against CuO and Cu, though the real one is stable.", "The ground state's two gaps alone don't show whether spin–orbit coupling has inverted the bands.", "r²SCAN puts Cu's and Ag's filled d levels too high, so such a compound's gap is typically 0.6 to 1.1 eV too narrow, and can close.", "With spin–orbit coupling a gap in r²SCAN is usually too narrow, unless the bands are inverted, so it needn't be nearer the real one than the gap without."], "values": {"highest_mode_slope_cm-1_per_GPa": 4.0, "highest_mode_gruneisen_parameter": 0.75, "least_gruneisen_parameter_of_modes_from_50_cm-1": 0.75, "modes": [{"frequency_cm-1": 48, "symmetry": "E", "allowed_in": "Raman and infrared", "gruneisen_parameter": null, "slope_cm-1_per_GPa": null, "kinetic_energy_and_motion": "Cu 66%, Bi 29%"}, {"frequency_cm-1": 61, "symmetry": "E", "allowed_in": "Raman and infrared", "gruneisen_parameter": 7.0, "slope_cm-1_per_GPa": 5.0, "kinetic_energy_and_motion": "Cu 68%, S 22%"}, {"frequency_cm-1": 88, "symmetry": "E", "allowed_in": "Raman and infrared", "gruneisen_parameter": 2.0, "slope_cm-1_per_GPa": 2.0, "kinetic_energy_and_motion": "La 50%, Bi 23%, Cu 16%"}, {"frequency_cm-1": 89, "symmetry": "B1", "allowed_in": "Raman", "gruneisen_parameter": 3.9, "slope_cm-1_per_GPa": 4.0, "kinetic_energy_and_motion": "Cu 100%"}, {"frequency_cm-1": 93, "symmetry": "A1", "allowed_in": "Raman and infrared", "gruneisen_parameter": 3.0, "slope_cm-1_per_GPa": 3.2, "kinetic_energy_and_motion": "Cu 56%, Bi 23%"}, {"frequency_cm-1": 155, "symmetry": "E", "allowed_in": "Raman and infrared", "gruneisen_parameter": 3.5, "slope_cm-1_per_GPa": 6.3, "kinetic_energy_and_motion": "S 73%, La 18%; stretches Cu–S"}, {"frequency_cm-1": 165, "symmetry": "A1", "allowed_in": "Raman and infrared", "gruneisen_parameter": 3.0, "slope_cm-1_per_GPa": 5.7, "kinetic_energy_and_motion": "S 71%, Cu 21%; stretches Cu–S"}, {"frequency_cm-1": 179, "symmetry": "A1", "allowed_in": "Raman and infrared", "gruneisen_parameter": 1.03, "slope_cm-1_per_GPa": 2.1, "kinetic_energy_and_motion": "La 61%, Bi 32%"}, {"frequency_cm-1": 237, "symmetry": "E", "allowed_in": "Raman and infrared", "gruneisen_parameter": 1.62, "slope_cm-1_per_GPa": 4.4, "kinetic_energy_and_motion": "S 77%, Cu 18%; stretches Cu–S"}, {"frequency_cm-1": 281, "symmetry": "A1", "allowed_in": "Raman and infrared", "gruneisen_parameter": 1.24, "slope_cm-1_per_GPa": 4.0, "kinetic_energy_and_motion": "S 96%; stretches Cu–S"}, {"frequency_cm-1": 287, "symmetry": "E", "allowed_in": "Raman and infrared", "gruneisen_parameter": 1.51, "slope_cm-1_per_GPa": 5.0, "kinetic_energy_and_motion": "O 87%; stretches Bi–O"}, {"frequency_cm-1": 345, "symmetry": "B1", "allowed_in": "Raman", "gruneisen_parameter": 0.92, "slope_cm-1_per_GPa": 3.6, "kinetic_energy_and_motion": "O 100%"}, {"frequency_cm-1": 444, "symmetry": "E", "allowed_in": "Raman and infrared", "gruneisen_parameter": 0.95, "slope_cm-1_per_GPa": 4.9, "kinetic_energy_and_motion": "O 99%; stretches Bi–O"}, {"frequency_cm-1": 457, "symmetry": "A1", "allowed_in": "Raman and infrared", "gruneisen_parameter": 0.75, "slope_cm-1_per_GPa": 4.0, "kinetic_energy_and_motion": "O 91%"}], "bulk_modulus_GPa": 87, "percent_change_of_axes_for_1_percent_of_volume": {"a": 0.24, "c": 0.51}}, "structure": {"cell": {"a": 3.924, "c": 8.579}, "sites": [["La", "1a", 0, 0, 0], ["Bi", "1b", 0.5, 0.5, 0.2965], ["Cu", "2c", 0.5, 0, 0.6567], ["O", "2c", 0.5, 0, 0.1614], ["S", "1a", 0, 0, 0.5071], ["S", "1b", 0.5, 0.5, 0.8286]], "relaxed_in": "r²SCAN", "starting_structure": "a calculated one from the Open Quantum Materials Database"}, "ground_state": {"method": "r²SCAN", "program": "dft", "energy_above_hull_meV_per_atom": 2, "magnetic_order": "none"}, "notes_on_the_results": {"notes": ["A separate calculation of its harmonic spectrum, by frozen waves, found no imaginary mode at its own wavevectors."]}, "run_times": {"this_property": ["r²SCAN relaxation in a fixed cell, 5 runs (8 atoms, 294 k-points): from 18 s (1 step) to 43 s (5 steps) on 4 vCPUs (AMD EPYC), summing to 2.7 min.", "r²SCAN DFPT Γ-point phonons with their ground state, 4 runs (8 atoms): from 42 s (294 k-points) to 3.7 min (1,152 k-points) on 16 vCPUs (Intel Xeon), summing to 8.6 min.", "Together these used 2.5 vCPU-hours."]}}